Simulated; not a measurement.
{"formula": "K3BiPu2Te6", "space_group": "C2/m", "property": "band gap", "method": {"name": "HSE06, without phonons or spin–orbit coupling", "program": "dft", "known_error": "We have no test on such magnets, and in our tests on four magnetic dioxides of actinides HSE06 missed the measured gap by 0.3 eV on average."}, "notes": ["Whether the gap is direct is judged in the zone of the magnetic cell, which is twice as large as the crystal's primitive cell and folds its bands.", "Spin–orbit coupling, which is left out, splits a partly filled f shell, and may change this gap markedly.", "The remaining notes are on the crystal's structure and ground state.", "A partly filled 5f shell has several states in r²SCAN, and a calculation can end in one that is up to 0.1 eV per atom above the lowest, with another gap and another ranking of the magnetic orders.", "r²SCAN+rVV10 can choose the wrong magnetic order, or give one to a crystal that really has none."], "caution": "The crystal's structure or ground state is in some doubt; see the notes after the results.", "structure": {"cell": {"a": 7.878, "b": 13.861, "c": 8.482, "beta": 108.48}, "sites": [["K", "2a", 0, 0, 0], ["K", "4g", 0, 0.3338, 0], ["Bi", "2d", 0, 0.5, 0.5], ["Pu", "4h", 0, 0.1667, 0.5], ["Te", "4i", 0.2372, 0, 0.7143], ["Te", "8j", 0.2379, 0.3342, 0.7142]], "relaxed_in": "r²SCAN+rVV10", "starting_structure": "a calculated one from the Alexandria database"}, "values": {"band_gap_eV": 2.09, "gap_type": "indirect, but nearly direct", "least_direct_gap_eV": 2.1, "band_gap_with_spin_orbit_eV": null}, "ground_state": {"method": "r²SCAN+rVV10", "program": "dft", "energy_above_hull_meV_per_atom": 3, "band_gap_eV": 0.75, "band_gap_with_spin_orbit_eV": 0.62, "magnetic_order": "antiferromagnetic", "kind_of_order_is_decided_in_this_method": false}, "notes_on_the_results": {"notes": ["HSE06 with spin–orbit coupling isn't set up here for magnets. The change that the coupling makes in r²SCAN+rVV10 would leave a gap of 1.96 eV, but what it does to this partly filled shell there needn't hold in HSE06.", "The remaining notes are on the crystal's structure and ground state.", "The ground state's moments on plutonium are the spins alone, without the orbital moments that spin–orbit coupling brings. The real moments on plutonium, and their order, may be quite different, or they may vanish.", "The ground state's band edges weren't searched for again with spin–orbit coupling, so its gap with that may be too wide.", "A run with spin–orbit coupling can settle in several states, so it was started both afresh and from the saved density of a run without the coupling. The start from the density gives the values with the coupling, since it ended 9 meV per Pu atom below the fresh start, which had a gap of 0.68 eV. These starts can't rule out a still lower state. Each run that read the density was on the DFT code, and its time includes a repeat of the run that saved it."]}, "run_times": {"this_property": ["HSE06 single point with band energies, 2 runs (24 atoms, 8 k-points, bands at 4 k-points, spin-polarised): 23 to 25 min each on 32 vCPUs (Intel Xeon).", "PBEsol+U single point, 8 runs (24 atoms, 4 k-points, spin-polarised): 39 s to 13 min each on 4 vCPUs (Intel Xeon), summing to 42 min.", "PBEsol+U single point (24 atoms, 4 k-points, spin-polarised): 3.2 min on 16 vCPUs (Intel Xeon).", "PBEsol+U search for the lowest filling of the orbitals (24 atoms, 4 k-points, spin-polarised, light settings): 7.4 min on 4 vCPUs (Intel Xeon).", "Together these used 30 vCPU-hours."]}}